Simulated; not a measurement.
{"material": "amorphous B₄₈N₃₉C₈H₅ at 3.013 g/cm³", "nominal_atomic_percent": {"B": 48.0, "C": 8.0, "H": 5.0, "N": 39.0}, "how_its_cells_were_made": "Learned potentials (NEPs) cooled 6 melts of about 103 atoms (starting temperature 4000 K) at 8.8 to 140 K/ps, at the stated density. Of several coolings of each, the amorphous one of lowest energy was annealed by the learned potential PET-MAD. The amorphous ones were 6 from NEP89. VASP, in r²SCAN+rVV10 without spin, then relaxed each glass's atoms at 0 K. Springs hindered gas molecules from forming while it was hot. The density is an input. So fast a quench leaves far more dangling bonds than a real film has, and the composition may really crystallise or unmix.", "cell": "Number 3 of 6. One cell's values scatter about the glass's.", "atoms_in_the_cell": {"B": 49, "C": 9, "H": 5, "N": 40}, "structure": {"method": "A learned potential's quench, last relaxed in r²SCAN+rVV10 by our DFT code.", "cubic_cell_side_angstrom": 8.72, "positions_angstrom": {"B": [[6.66, 6.46, 2.77], [5.31, 2.22, 4.73], [2.19, 5.33, 2.53], [1.57, 3.05, 2.81], [5.78, 2.1, 2.45], [3.33, 2.9, 6.1], [8.17, 6.08, 7.32], [6.79, 4.2, 1.3], [0.93, 0.91, 2.41], [4.28, 7.58, 5.61], [3.76, 3.59, 3.5], [6.66, 7.96, 6.51], [2.73, 7.75, 2.09], [7.93, 3.52, 7.91], [8.29, 2.87, 1.5], [6.97, 1.75, 6.28], [6.09, 4.31, 3.7], [5.38, 3.69, 7.99], [4.31, 6.08, 3.57], [0.59, 2.24, 5.99], [2.23, 7.25, 4.26], [5.43, 0.54, 0.74], [0.0, 0.04, 4.46], [3.51, 2.37, 1.08], [6.18, 2.02, 0.07], [4.54, 4.78, 1.46], [2.37, 0.57, 5.72], [7.44, 0.08, 2.22], [4.73, 8.34, 7.26], [7.78, 4.25, 5.56], [5.08, 4.92, 5.87], [0.37, 7.08, 2.61], [0.72, 1.43, 8.49], [1.16, 3.79, 7.29], [2.94, 5.01, 0.98], [0.45, 6.4, 5.04], [3.1, 4.78, 7.85], [0.54, 5.15, 0.73], [0.31, 8.6, 6.77], [2.77, 5.8, 5.65], [2.71, 8.51, 8.34], [1.3, 6.46, 7.42], [5.01, 8.31, 2.74], [0.47, 8.01, 0.51], [7.01, 0.4, 8.47], [1.67, 4.54, 4.85], [3.29, 1.34, 2.89], [8.49, 4.76, 3.12], [7.85, 2.34, 3.84]], "C": [[1.81, 4.18, 0.14], [3.13, 7.36, 0.62], [5.58, 8.06, 8.55], [4.24, 4.06, 7.05], [1.99, 2.96, 1.14], [6.39, 6.97, 8.5], [5.48, 8.54, 5.82], [3.74, 0.81, 7.69], [4.42, 1.63, 0.1]], "H": [[2.48, 6.45, 0.52], [4.14, 7.02, 0.52], [6.88, 6.51, 0.62], [4.13, 7.25, 7.03], [7.69, 8.34, 4.93]], "N": [[0.11, 5.02, 4.62], [6.71, 2.63, 1.39], [4.18, 2.46, 2.41], [8.38, 4.6, 6.96], [4.21, 6.01, 5.2], [0.0, 3.27, 2.91], [1.95, 1.64, 3.19], [5.96, 0.57, 2.21], [1.21, 0.05, 8.08], [7.02, 4.99, 2.71], [7.65, 7.36, 2.52], [4.7, 4.7, 3.05], [4.07, 2.86, 4.77], [8.13, 4.11, 0.59], [0.7, 5.6, 2.23], [0.79, 1.94, 1.1], [7.55, 0.37, 7.03], [6.3, 2.72, 3.7], [0.4, 6.42, 8.6], [2.49, 5.88, 7.07], [5.83, 1.19, 5.53], [5.58, 4.53, 0.55], [5.35, 6.98, 3.03], [6.61, 2.83, 7.58], [0.88, 0.74, 5.61], [2.31, 4.14, 3.51], [6.34, 4.68, 5.2], [7.99, 0.12, 0.76], [2.92, 8.05, 5.24], [3.67, 0.03, 2.68], [6.82, 6.65, 7.26], [1.22, 8.15, 1.87], [0.77, 7.42, 4.06], [3.09, 1.48, 6.59], [0.37, 6.98, 6.4], [0.4, 2.45, 7.53], [8.33, 0.91, 3.26], [2.87, 6.54, 3.14], [1.77, 3.44, 5.92], [8.01, 2.63, 5.36]]}}, "density": {"method": "It's an input.", "g_per_cm3": 3.01}, "pressure": {"method": "The static pressure at that density, in r²SCAN+rVV10 by our DFT code.", "known_error": "It was within 1.5 GPa of VASP's in 19 films. It depends on the quench, and isn't a prediction of a deposited film's stress.", "gpa": 8.5}, "thermal_conductivity": {"method": "Calculated by the harmonic theory of Allen and Feldman, in r²SCAN+rVV10 without spin, by our plane-wave PAW DFT code. That relaxed the cell's atoms again at its volume, to 0.003 eV/Å, and found its force constants by perturbation theory, at 500 eV and the k-point (¼, ¼, ¼). They were interpolated to 4×4×4 wavevectors, with the long-ranged forces of the Born charges. A mode's diffusivity sums its couplings to the others by the heat flux, and we gave that sum's delta function a Gaussian's standard deviation of 2.6 meV, which is four spacings of the lower half of the modes. The modes have Bose–Einstein statistics, and the structure is frozen at every temperature. Anharmonicity, the long free paths of sound waves, any electrons' heat and a film's interfaces are left out.", "known_error": "It failed its check, and can read far too low. For 17 films of silicon nitride, silicon and carbon at room temperature, it gave a median 0.7 of the measured value, and 0.4 to 1.0 for eight in ten. It told them apart no better than one constant does. Hydrogenated silicon came out at a third of the measured value, and a bulk diamond-like carbon at under a tenth. Three carbon films read 0.8 to 1.5 at room temperature, and 0.4 to 0.9 at 100 K.", "cautions": ["Some of these results are doubtful; see the notes after them."], "at_300_k_w_per_m_k": 2.1, "along_x_y_and_z_at_300_k_w_per_m_k": [2.35, 1.91, 2.04], "by_temperature_w_per_m_k": {"100 K": 0.432, "150 K": 0.857, "200 K": 1.31, "250 K": 1.74, "300 K": 2.1, "400 K": 2.65, "500 K": 3.01, "600 K": 3.25}, "notes_on_the_results": {"cautions": ["In this cell, halving or doubling the Gaussian changes the value at 100 K by 34%."]}}, "dielectric_response": {"method": "Perturbation theory in r²SCAN+rVV10 by our DFT code, on a shifted 2×2×2 mesh, with the ions' part from the harmonic modes at Γ. One soft mode can dominate that part in a cell.", "known_error": "These weren't checked against measurements, and defect levels in a quenched cell's gap can inflate them. In 16 cells the electronic constant was a median 7% above that of a method in VASP, and the static one 11%.", "electronic_dielectric_constant": 6.29, "static_dielectric_constant": 11.1, "mean_born_charges_e": {"B": 1.91, "C": -0.76, "H": -0.21, "N": -2.14}}, "run_times": ["r²SCAN+rVV10 relaxation, perturbation theory with a field and Allen–Feldman sums in our DFT code (103 atoms): 404 s on 16 vCPUs (AMD EPYC)."]}